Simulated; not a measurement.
{"formula": "NiCo3Se8", "space_group": "C2/m", "property": "barrier to an atom's migration", "of": {"atom": "Se", "mechanism": "vacancy", "path": "the easiest that leads in all three directions"}, "method": {"name": "r²SCAN+rVV10 in a supercell, on paths from nudged elastic bands in the learned potential PET-MAD", "program": "The DFT code, with UPET 0.3.1 and ASE 3.30 for the paths", "known_error": ""}, "notes": ["The barrier is the least energy, above the lowest form of one isolated vacancy, at which the hops that were found join into one network in three directions. The energy to make the vacancy, its binding to other defects, and zero-point motion are left out.", "The supercell has 48 atoms and repeats every 10.2 Å, with the crystal's lattice held. The vacancy is neutral, since the crystal is a metal.", "The potential's own figures and the size corrections come from structures that the learned potential PET-MAD relaxed and DFT didn't. The potential was trained on r²SCAN.", "Each energy has its own size correction, for the strain between the defect and its periodic copies, which the potential finds in a cell of 288 atoms.", "The limiting hop is that of DFT's path, and needn't be the one that sets the potential's own barrier.", "An element's sites are numbered in the order in which the structure lists them.", "The search follows a limited number of forms and hops, and can miss a lower path.", "Fixed settings of the search for hops, unless a run says otherwise: BFGS relaxes the defect's forms to 0.015 eV/Å or for 150 steps, whichever comes first. Each hop is first relaxed halfway along, in up to 5 of the roomiest ways past the atoms in between. Only hops that may bear on a barrier, and a few more, get a band, by one of those ways. Another way gets one only if its middle lies below that band's top, so a lower way can be missed. A band starts with 5 to 9 images between its ends, and has springs of 1 eV/Å² and the improved tangent. FIRE moves it to 0.3 eV/Å or for 25 steps, and then, with its top image climbing and looser limits for the others, to 0.04 eV/Å or for 80 steps. A band that passes a resting place is split there. A top image that hasn't settled is then moved on its own, by BFGS. A hop is given up if its ends relax to other places, if over 0.12 eV/Å is left on its top image, or if an atom jumps over 2.2 Å between images. In a larger cell BFGS relaxes each form and saddle to 0.01 eV/Å or for 110 steps, with a saddle kept from moving along its unstable mode, or along its band if none is found. It counts as lost there if its fastest atom's distance to one of its 4 nearest neighbours changes by over 0.3 Å. Any band still running 120 minutes into the search is stopped, and so is any relaxation at 180 minutes.", "Fixed settings of the denser bands in PET-MAD: up to 12 hops that still have no saddle, and may decide the easiest path or the barrier that was asked for, get such bands from two starts, and keep the lower. Those have 7 to 35 images between their ends, whatever number the run has set, and springs of 5 eV/Å². FIRE moves them whole for up to 250 steps, and only then do their top images climb, by BFGS. They are given up 220 minutes into the search, and in this potential the search's other two limits on time are 180 minutes longer than usual.", "Fixed settings of DFT's correction of a hop: it takes up to 10 quasi-Newton steps, which start from the potential's force constants and move no atom over 0.2 Å. They end once the next is predicted to change the energy by under 0.02 eV, or 0.06 after the last that is allowed, and that change is added. A saddle whose first forces reach 0.15 eV/Å (rms) is also tested by a step off it, if any step is left."], "caution": "Some of these results are doubtful; see the notes after them.", "values": {"barrier_in_all_three_directions_eV": 1.47, "hops_calculated_in_DFT": [{"between": "Se3 and Se1", "length_Å": 3.45, "direction": "along ⟨112⟩", "saddle_above_the_lowest_form_eV": 1.27}, {"between": "Se1 and Se1", "length_Å": 3.25, "direction": "in the ac plane", "saddle_above_the_lowest_form_eV": 1.28}, {"between": "Se3 and Se2", "length_Å": 3.48, "direction": "along ⟨112⟩", "saddle_above_the_lowest_form_eV": 1.45}, {"between": "Se3 and Se2", "length_Å": 3.17, "saddle_above_the_lowest_form_eV": 1.46}, {"between": "Se3 and Se1", "length_Å": 3.52, "direction": "along ⟨112⟩", "saddle_above_the_lowest_form_eV": 1.47}, {"between": "Se3 and Se1", "length_Å": 3.31, "saddle_above_the_lowest_form_eV": 1.51}, {"between": "Se3 and Se2", "length_Å": 3.49, "direction": "along ⟨112⟩", "saddle_above_the_lowest_form_eV": 1.51}, {"between": "Se2 and Se1", "length_Å": 3.49, "direction": "along b", "saddle_above_the_lowest_form_eV": 1.54}, {"between": "Se2 and Se1", "length_Å": 3.17, "direction": "in the ac plane", "saddle_above_the_lowest_form_eV": 1.55}, {"between": "Se3 and Se3", "length_Å": 3.31, "saddle_above_the_lowest_form_eV": 1.56}, {"between": "Se3 and Se3", "length_Å": 3.18, "direction": "in the ac plane", "saddle_above_the_lowest_form_eV": 1.64}], "energy_above_the_lowest_form_eV": {"Se3": 0.0, "Se2": 0.01, "Se1": 0.06}, "neighbours_of_the_moving_atom": {"at_the_limiting_saddle": "1 Ni at 2.27 Å and 2 Co at 2.39 to 2.71 Å", "nearest_other_atom_there": "Se at 2.74 Å", "nearest_Ni_there_had_they_not_moved": "1.98 Å", "nearest_Ni_when_it_is_on_its_lattice_site": "1 at 2.38 Å"}, "size_correction_in_the_barrier_eV": -0.01, "by_the_learned_potential_alone": {"barrier_in_all_three_directions_eV": 1.56, "energies_along_the_limiting_hop_without_size_correction_eV": [0.0, 0.3, 1.01, 1.4, 1.35, 1.43, 1.11, 0.41, 0.02], "limiting_hop_bows_by_Å": 0.5}}, "structure": {"cell": {"a": 10.162, "b": 6.978, "c": 7.87, "beta": 129.92}, "sites": [["Ni", "2a", 0, 0, 0], ["Co", "2b", 0, 0.5, 0], ["Co", "4f", 0.25, 0.25, 0.5], ["Se", "4i", 0.0476, 0, 0.3382], ["Se", "4i", 0.4543, 0, 0.6647], ["Se", "8j", 0.2039, 0.2523, 0.1669]], "relaxed_in": "r²SCAN+rVV10", "starting_structure": "a calculated one from the Alexandria database"}, "ground_state": {"method": "r²SCAN+rVV10", "program": "dft", "energy_above_hull_meV_per_atom": 33, "magnetic_order": "none"}, "notes_on_the_results": {"notes": ["As the potential relaxes it, without DFT, the vacancy is lowest at Se3. It is 0.01 eV higher at Se2 and 0.02 eV higher at Se1.", "In the potential, and before any correction for the cell's size, the limiting hop has a resting place on the way, 0.08 eV below the saddle.", "On the potential's vacancy and saddle, r²SCAN+rVV10 found forces of 0.11 eV/Å (rms). Relaxing them in r²SCAN+rVV10 moved atoms by up to 0.11 Å. That took 1 step for the vacancy and 1 step for the saddle.", "Of 19 candidate hops, the potential has a finished band for 18. With no correction for the cell's size, it has the limiting hop's top at 1.43 eV. The lowest hops that this calculation left to the potential are one from Se3 to Se3, of 3.46 Å along b, with its top at 1.26 eV; one from Se3 to Se3, of 3.52 Å along b, at 1.39 eV; one from Se3 to Se2, of 3.32 Å, at 1.60 eV. Those with no finished band include one from Se1 to Se1, of 4.70 Å, whose roughly relaxed middle lies at 2.01 eV.", "The easiest path, which crosses the crystal along b, takes 1.43 eV, by a calculation that rests partly on structures which only the potential relaxed.", "To the potential this lattice is squeezed, with a mean pressure of 1.2 GPa, which can shift its own values.", "In the supercell the potential has 1.39 eV for the saddle that limits its own easiest path, and on the same structures, with no atom moved, a second potential, PET-OMat, has 1.16 eV."]}, "run_times": {"this_property": ["The learned potential PET-MAD, relaxations and nudged elastic bands for a vacancy's hops, then single points of the smaller cell in PET-OMat (47 atoms, at least 18 paths, minima and saddles relaxed again with 287 atoms): 32 min on 16 vCPUs (Intel Xeon).", "The learned potential PET-MAD, finite-difference Hessian to precondition DFT's steps, 14 runs (47 atoms): 19 to 43 s each on 4 vCPUs, summing to 7.2 min.", "r²SCAN+rVV10 single point, 41 runs (47 atoms, 4×4×4 k-mesh): 39 s to 4.6 min each on 16 vCPUs, summing to 1.7 h.", "Together these used 36 vCPU-hours."]}}